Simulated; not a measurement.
{"formula": "Sc3VO6", "space_group": "R-3", "property": "surface energy and band edges", "of": {"face": "(1 0 -1 1)", "terminations": ["O, with Sc at 0.20 Å beneath it as cut", "O, with Sc at 0.35 Å, O at 0.74 Å and ScO2 at 1.42 Å beneath it as cut"]}, "method": {"name": "r²SCAN+U (U = 1 eV on V) on a slab", "program": "dft"}, "notes": ["The cut breaks 16.0 Sc–O (2.05 to 2.19 Å) and 2.7 V–O (2.00 Å) bonds per nm², for the two new faces together.", "The slab's two sides differ, so its energy and stress are their means, and any pair of numbers is in the order of the terminations.", "With a U, the d or f electrons at a face may have several states, and no other was sought.", "The slab is bare and stoichiometric. A learned potential (PET-OMat) chose its cut.", "The remaining notes are on the crystal's structure and ground state.", "In our tests on oxides, the gap in r²SCAN with a U missed measured ones by 0.5 eV on average, and was about as often too wide as too narrow.", "r²SCAN+U can choose the wrong magnetic order, or give one to a crystal that really has none."], "caution": "Some of these results are doubtful; see the notes after them.", "structure": {"cell": {"a": 8.818, "c": 10.244}, "sites": [["Sc", "18f", 0.0427, 0.2678, 0.2046], ["V", "3a", 0, 0, 0], ["V", "3b", 0, 0, 0.5], ["O", "18f", 0.0243, 0.2101, 0.4002], ["O", "18f", 0.027, 0.1873, 0.8768]], "relaxed_in": "r²SCAN+U (U = 1 eV on V)", "starting_structure": "a calculated one from the Alexandria database", "slab": {"atoms": 60, "thickness_A": 18.4, "surface_cell": {"a": 6.13, "b": 6.13, "gamma": 92.0}}}, "values": {"mean_surface_energy_J_per_m2": null, "ionisation_energy_eV": null, "electron_affinity_eV": null}, "ground_state": {"method": "r²SCAN+U", "program": "dft", "energy_above_hull_meV_per_atom": 3, "magnetic_order": "ferromagnetic", "kind_of_order_is_decided_in_this_method": false}, "notes_on_the_results": {"notes": ["As cut, the slab has an electric field inside, from a polar cut or from charge that passes between its sides, and it wasn't relaxed. Another termination of this face needn't have one. Such a field tilts a slab's levels, and makes its energy depend on its thickness. So its figures are unreliable, and none is given as a value.", "The remaining notes are on the crystal's structure and ground state.", "The magnetic order is undecided, since the lowest states are too close to rank with confidence.", "The gap depends on the order: in r²SCAN+U and on the same k-points, another state, with opposed spins and no net moment, has a gap that is 0.17 eV wider."], "on_the_method": {"known_error": "None applies, since it gives no value."}}, "run_times": {"this_property": ["The learned potential PET-OMat, first guess at the structure, which DFT may not use (20 atoms): 9 s on 4 vCPUs (AMD EPYC).", "The learned potential PET-OMat, screening and relaxations of candidate slabs, 7 runs: from 10 s (at most 96 atoms) to 9.4 min (at most 200 atoms, 5 faces) on 16 vCPUs (AMD EPYC), summing to 22 min.", "r²SCAN+U relaxation in a fixed cell, 7 runs (spin-polarised): from 42 s (20 atoms, 60 k-points, 5 steps) to 34 min (120 atoms, 3 k-points, cell with vacuum, 18 steps) on 16 vCPUs (AMD EPYC), summing to 65 min.", "r²SCAN+U single point, 13 runs (spin-polarised): from 15 s (20 atoms, 104 k-points) to 31 min (220 atoms, 4 k-points, cell with vacuum) on 16 vCPUs (AMD EPYC), summing to 70 min.", "r²SCAN+U single point, 2 runs (20 atoms, spin-polarised): 17 s (4×4×4 k-mesh) and 29 s (60 k-points) on 4 vCPUs (AMD EPYC).", "r²SCAN+U single point, 2 runs (spin-polarised, cell with vacuum): 7.5 min (60 atoms, 81 k-points) and 71 min (220 atoms, 24 k-points) on 32 vCPUs (AMD EPYC).", "r²SCAN+U single point with band energies (120 atoms, 9 k-points, bands at 20 k-points, spin-polarised, cell with vacuum): 11 min on 16 vCPUs (AMD EPYC).", "r²SCAN+U single point with band energies (20 atoms, 32 k-points, bands at 1 k-point, spin-polarised): 11 s on 4 vCPUs (AMD EPYC).", "HSE06 single point (20 atoms, 32 k-points, spin-polarised): 25 s on 16 vCPUs (AMD EPYC).", "HSE06 single point (80 atoms, 4 k-points, spin-polarised, cell with vacuum): 2.4 h on 32 vCPUs (AMD EPYC).", "Together these used 164 vCPU-hours.", "These runs were for 6 cuts of its faces together."]}}